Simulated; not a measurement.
{"material": "A free film of monoclinic (P2₁/c) HfO2 with (001) faces, 6 layers of cations thick, at +3% biaxial strain, bare", "series": ["A free film of monoclinic (P2₁/c) HfO2 with (001) faces, 6 layers of cations thick, bare. What changes is the strain.", "A free film of a compound in the phase monoclinic (P2₁/c) with (001) faces, 6 layers of cations thick, at +3% biaxial strain, bare. What changes is the compound.", "A free film of HfO2 with faces that come from the fluorite cube's {100}, 6 layers of cations thick, at +3% biaxial strain, bare. What changes is the phase and its face."], "method": "Plane-wave PAW DFT in VASP 6.6.1, with static nuclei and a 600 eV cutoff, on a neutral periodic film of Hf12O24 with 14 Å of vacuum and a dipole correction. It was cut from the crystal's r²SCAN+rVV10 structure (indexed on a cell of 5.087, 5.183 and 5.249 Å at 90.0°, 99.3° and 90.0°), with a face of 5.239 × 5.338 Å at 90.0°. Energies are on a 2×2 k-mesh that is shifted off Γ. Levels are on a 2×2 one with Γ, which can miss a band's edge, and so are HSE06's energies, as differences from r²SCAN+rVV10's. One-shot HSE06 is HSE06's energy and levels on r²SCAN+rVV10's orbitals, without self-consistency. There is no vibrational energy, substrate or electrode. The learned potential PET-MAD, with an electrostatic term of ours, relaxed 167 arrangements of a face on 1 cut between the layers of cations, with the inside held, and then 23 whole films. It also relaxed 7 starts made from the forms that like films take at another thickness or strain, in a smaller cell or in a like compound. With steps from PET-MAD, r²SCAN+rVV10 relaxed 3 structures, and this is the lowest that keeps the phase. The others ended -0.01 and +0.47 eV from it. One that only DFT keeps may have little or no barrier against leaving its phase. No larger cell was searched, and no other phase unless this film or a like one fell into it. Every atom was free, with no symmetry. The other functionals' values are single points on that structure and on its crystal's. By our own marks, a film keeps its phase if at most a twentieth of its middle layers' bonds break, as few are new, and as vectors they lie within 0.42 Å of the crystal's on average. A bond that moves by over 1.2 Å counts as broken.", "known_errors": ["r²SCAN+rVV10's bare surface energies, as means over Wulff shapes, against 17 measured on oxides, nearly all by calorimetry on powders: 28% off on average (our mark is 25%), and 7 are too large in size; the changes between them are 79% off (mark 50%), and 37 of 49 go the right way. This missed our marks. The measurements disagree too: monoclinic ZrO2 has 3.45 J/m² by its heat of solution (Radha et al., 2009), and 1.93 by that of adsorbing water (Drazin and Castro, 2015).", "r²SCAN+rVV10's shifts of the outer atoms, against 18 from diffraction on TiO2, Al2O3, MgO and ZnO: 64% off on average (our mark is 40%), and 12 are too large in size; 16 of 18 have the right sign. This missed our marks.", "The crystals' ionisation energies in HSE06, one-shot or self-consistent, against 9 from photoemission on oxides and GaN: 7% off on average (our mark is 10%), and 3 are too large in size; the changes between them are 71% off (mark 50%), and 24 of 27 go the right way. This missed our marks.", "A search with twice the effort, from another seed, found a lower form, by over 0.02 J/m², in 0 of 40 bare films that keep their phase. The largest gain was 0.00 J/m², or 0% of their mean surface energy.", "The records give the forms so found, but a film with no such start may have missed as much.", "In PBEsol, Quantum ESPRESSO's energies for each area differ from VASP's by 1.1% on average, in 82 of our bare films.", "On average over the 348 of our bare HfO2 films that had both, one-shot HSE06 differs from self-consistent HSE06 by 0.3% in the energy for each area, +0.05 eV (+0.6%) in the ionisation energy and +0.13 eV (+2.5%) in the gap.", "Another code, our DFT code, with its own PAW files, puts the polar, antipolar and tetragonal crystals' r²SCAN+rVV10 energies over the monoclinic's within 2.1 meV per cation of VASP's, and within 3.5%."], "thickness_at_the_crystal's_density_nm": 1.52, "r²SCAN+rVV10_phase": "Of the 42 bonds that its middle has as cut, it has broken 0, and it has made 0 new. As vectors they lie 0.19 Å from the crystal's. The coordination there is 6.3. So it keeps its phase.", "energies": {"about": "The film's energy over that of its crystal under the same strain, for the area of its two faces, so it's their mean.", "surface_energy_J_per_m2": {"r²SCAN+rVV10": 2.05, "r²SCAN": 1.771, "PBEsol": 1.691, "LDA": 1.95, "one-shot HSE06": 1.567, "HSE06": 1.559, "spread_as_percent_of_the_main_value": 24}, "the_compound's_usual_phase": "monoclinic (P2₁/c)", "the_film's_energy_over_that_phase's_crystal_meV_per_cation": {"r²SCAN+rVV10": 680.4, "r²SCAN": 588.4, "PBEsol": 569.5, "LDA": 685.5, "one-shot HSE06": 538.2, "HSE06": 536.2}, "its_own_crystal's_part_of_that_meV_per_cation": {"r²SCAN+rVV10": 83.9, "r²SCAN": 73.0, "PBEsol": 77.4, "LDA": 118.1, "one-shot HSE06": 82.3, "HSE06": 82.6}}, "r²SCAN+rVV10_stress": {"about": "The film's stress beyond its crystal's, as the mean of its two faces. It's positive where a face would shrink, and x is along the cell's first axis.", "surface_stress_N_per_m": {"xx": -1.19, "yy": -1.33, "xy": 4.69}, "the_crystal's_own_GPa": {"xx": 11.7, "yy": 13.73, "xy": 0.0}}, "levels_eV": {"the_top's_vacuum_over_the_bottom's": {"r²SCAN+rVV10": 0.0, "r²SCAN": 0.0, "PBEsol": 0.0, "LDA": 0.0, "HSE06": 0.0}, "about_the_edges": "Against the vacuum beside each face. The film's own edges are its last filled and first empty levels, wherever in the film they lie. The crystal's edges are those of the bulk, placed by the mean potential at the middle layers' cations, so they leave out surface states and confinement.", "the_film's_own_edges": {"r²SCAN+rVV10": {"top": {"ionisation_energy": 7.19, "electron_affinity": 2.85}, "bottom": {"ionisation_energy": 7.19, "electron_affinity": 2.85}, "gap": 4.34}, "one-shot HSE06": {"top": {"ionisation_energy": 7.96, "electron_affinity": 2.37}, "bottom": {"ionisation_energy": 7.96, "electron_affinity": 2.37}, "gap": 5.59}, "HSE06": {"top": {"ionisation_energy": 7.89, "electron_affinity": 2.44}, "bottom": {"ionisation_energy": 7.89, "electron_affinity": 2.44}, "gap": 5.45}}, "the_crystal's_edges": {"r²SCAN+rVV10": {"top": {"ionisation_energy": 7.55, "electron_affinity": 3.07}, "bottom": {"ionisation_energy": 7.55, "electron_affinity": 3.07}, "gap": 4.48}, "one-shot HSE06": {"top": {"ionisation_energy": 8.29, "electron_affinity": 2.6}, "bottom": {"ionisation_energy": 8.29, "electron_affinity": 2.6}, "gap": 5.69}, "HSE06": {"top": {"ionisation_energy": 8.26, "electron_affinity": 2.67}, "bottom": {"ionisation_energy": 8.26, "electron_affinity": 2.67}, "gap": 5.59}}}, "r²SCAN+rVV10_structure": {"about": "Coordinations are Hoppe's effective ones, with their weighted bond lengths. An anion's charge is Bader's, with its hydrogens'. A face's anions are those down to 1.2 Å under its outer layer of cations.", "space_group_within_0.05_A": "P-1", "its_cut_leaves_two_like_faces": true, "the_crystal": {"coordination": 6.8, "bond_A": 2.151, "bader_charge_e": 2.66, "anions": ["4 O on 3 cations at 2.10 Å, -1.31 e", "4 O on 4 cations at 2.21 Å, -1.35 e"]}, "layers_of_cations_from_the_top": {"coordination": [4.9, 6.0, 6.3, 6.3, 6.0, 4.9], "bond_A": [2.049, 2.106, 2.131, 2.131, 2.106, 2.048], "bader_charge_e": [2.59, 2.64, 2.65, 2.65, 2.64, 2.59]}, "spacings_between_them_A": [2.661, 2.572, 2.58, 2.572, 2.661], "their_changes_from_the_crystal's_percent": [5.4, 1.8, 2.2, 1.8, 5.4], "each_face's_anions_and_any_foreign_ones_inside": {"top": ["2 O on 2 cations at 2.04 Å, -1.29 e", "2 O on 3 cations at 2.09 Å, -1.31 e"], "bottom": ["2 O on 2 cations at 2.04 Å, -1.29 e", "2 O on 3 cations at 2.09 Å, -1.31 e"]}, "cell_A": [[5.239, 0.0, 0.0], [0.0, 5.338, 0.0], [0.0, 0.0, 28.9]], "fractional_positions": {"O": "0.2412 0.6524 0.7575; 0.7795 0.1407 0.7483; 0.7434 0.6526 0.7047; 0.3141 0.1910 0.6949; 0.3183 0.7450 0.6673; 0.9099 0.3047 0.6537; 0.8467 0.8158 0.6147; 0.4592 0.2496 0.5982; 0.4014 0.7353 0.5809; 0.0160 0.1752 0.5637; 0.9334 0.6749 0.5262; 0.5535 0.2410 0.5075; 0.4909 0.7594 0.4925; 0.1109 0.3256 0.4738; 0.0284 0.8252 0.4363; 0.6429 0.2652 0.4191; 0.5851 0.7509 0.4018; 0.1976 0.1848 0.3853; 0.1345 0.6961 0.3463; 0.7260 0.2558 0.3328; 0.7305 0.8099 0.3051; 0.3010 0.3481 0.2953; 0.2651 0.8601 0.2517; 0.8033 0.3485 0.2425", "Hf": "0.4828 0.8913 0.7286; 0.0119 0.3973 0.7227; 0.6126 0.5469 0.6380; 0.1600 0.0403 0.6292; 0.6954 0.9508 0.5508; 0.2521 0.4475 0.5385; 0.7923 0.5530 0.4615; 0.3490 0.0496 0.4492; 0.8843 0.9603 0.3708; 0.4316 0.4537 0.3620; 0.0327 0.6036 0.2772; 0.5617 0.1095 0.2713"}}, "run_times": ["a crystal's r²SCAN+rVV10 relaxation in VASP, with steps from PET-MAD, 4 runs (12 to 24 atoms): 415 to 504 s each on 16 vCPUs (AMD EPYC).", "a search of the faces with the learned potential PET-MAD, 2 runs (36 atoms): 142 to 264 s each on 16 vCPUs (AMD EPYC, Intel Xeon).", "a film's r²SCAN+rVV10 relaxation in VASP, with steps from PET-MAD, 4 runs (36 atoms): 494 to 2,268 s each on 16 vCPUs (AMD EPYC, Intel Xeon).", "relaxations with the learned potential PET-MAD (36 atoms): 64 s on 8 vCPUs (AMD EPYC).", "a film's single points in VASP, in r²SCAN+rVV10, r²SCAN, PBEsol and the LDA, with Bader's charges by critic2 (36 atoms): 378 s on 16 vCPUs (Intel Xeon).", "a film's one-shot HSE06 single point in VASP, after one in r²SCAN+rVV10 (36 atoms): 457 s on 16 vCPUs (Intel Xeon).", "a film's HSE06 single point in VASP, after one in r²SCAN+rVV10 (36 atoms): 1,877 s on 32 vCPUs (Intel Xeon).", "a crystal's single points in VASP, in r²SCAN+rVV10, r²SCAN, PBEsol and the LDA, with Bader's charges by critic2, 2 runs (12 atoms): 183 to 188 s each on 8 vCPUs (AMD EPYC).", "a crystal's one-shot HSE06 single point in VASP, after one in r²SCAN+rVV10, 3 runs (12 atoms): 104 to 137 s each on 8 vCPUs (AMD EPYC).", "a crystal's HSE06 single point in VASP, after one in r²SCAN+rVV10, 2 runs (12 atoms): 427 to 495 s each on 16 vCPUs (AMD EPYC, Intel Xeon).", "a crystal's single points in VASP, in r²SCAN+rVV10, r²SCAN, PBEsol and the LDA, with Bader's charges by critic2 (12 atoms): 176 s on 16 vCPUs (AMD EPYC).", "a crystal's HSE06 single point in VASP, after one in r²SCAN+rVV10 (12 atoms): 583 s on 32 vCPUs (AMD EPYC).", "a crystal's r²SCAN+rVV10 relaxation in VASP, with steps from PET-MAD, 6 runs (12 atoms): 264 to 519 s each on 8 vCPUs (AMD EPYC)."]}